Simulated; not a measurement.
{"formula": "MgCd3Te4", "space_group": "I-42m", "property": "quasiparticle band gap", "method": {"name": "G₀W₀ from r²SCAN, without phonons or spin–orbit coupling, but for the values that name the coupling", "program": "dft", "known_error": "In our tests on 16 semiconductors with heavy atoms, none an oxide, G₀W₀ from r²SCAN missed the measured band gap by 0.2 eV on average without spin–orbit coupling, and by 0.13 with it."}, "notes": ["For the gap with spin–orbit coupling, each band edge is moved as the coupling moves it in r²SCAN.", "The DFT code gives the quasiparticle levels, and our own scripts extrapolate them in plane waves and k-points and interpolate them onto a denser mesh of k-points."], "values": {"band_gap_eV": 2.36, "gap_type": "direct", "valence_top_at": "Γ", "conduction_bottom_at": "Γ", "least_direct_gap_eV": 2.36, "numerical_error_eV": 0.07, "quasiparticle_weight_at_valence_top": 0.77, "quasiparticle_weight_at_conduction_bottom": 0.8, "gap_between_the_same_states_in_r²SCAN_eV": 1.69, "gap_between_the_same_states_with_bare_exchange_eV": 7.1, "band_gap_with_spin_orbit_eV": 2.1, "least_direct_gap_with_spin_orbit_eV": 2.1}, "structure": {"cell": {"a": 6.497, "c": 12.993}, "sites": [["Mg", "2a", 0, 0, 0], ["Cd", "2b", 0, 0, 0.5], ["Cd", "4d", 0, 0.5, 0.25], ["Te", "8i", 0.2472, 0.2472, 0.1237]], "relaxed_in": "r²SCAN+rVV10", "starting_structure": "a calculated one from the Alexandria database"}, "ground_state": {"method": "r²SCAN+rVV10", "program": "dft", "energy_above_hull_meV_per_atom": 2, "band_gap_eV": 1.64, "band_gap_with_spin_orbit_eV": 1.38, "magnetic_order": "none"}, "notes_on_the_results": {"notes": ["G₀W₀ starts from r²SCAN without rVV10, whose gap on this structure is 1.69 eV.", "On 27 k-points, with the screening and the empty bands cut off at 100 eV, G₀W₀'s gap is an unconverged 2.24 eV. Extrapolating the mesh, from 16 and 27 points, changes that by +0.06 eV. Extrapolating the basis, by runs with harder PAW files and cutoffs of up to 260 eV on a coarser mesh, and by a remainder that is fitted to higher cutoffs in small cells, changes it by +0.06 eV. The numerical error is about ±0.07 eV, mostly from the basis."]}, "run_times": {"this_property": ["G₀W₀@r²SCAN quasiparticle energies with their ground state, 5 runs (8 atoms): from 16 s (4 k-points, 690 bands, 100 eV screening cutoff) to 70 s (3×3×3 k-mesh, 690 bands, 100 eV screening cutoff) on 4 vCPUs (AMD EPYC), summing to 3.3 min.", "G₀W₀@r²SCAN quasiparticle energies with their ground state (8 atoms, 4 k-points, 2,678 bands, 260 eV screening cutoff): 61 s on 16 vCPUs (AMD EPYC).", "r²SCAN+rVV10 single point with band energies (8 atoms, 32 k-points, bands at 6 k-points): 10 s on 4 vCPUs (AMD EPYC).", "r²SCAN single point, 2 runs (8 atoms): 9 s (32 k-points) and 12 s (147 k-points) on 4 vCPUs (AMD EPYC).", "r²SCAN single point with band energies, 2 runs (8 atoms, 32 k-points): 8 s (bands at 10 k-points) and 14 s (bands at 39 k-points) on 4 vCPUs (AMD EPYC).", "r²SCAN+SOC single point with band energies (8 atoms, 32 k-points, with a search for the band edges over many further k-points): 16 s on 16 vCPUs (AMD EPYC).", "Together these used 37 vCPU-minutes."]}}